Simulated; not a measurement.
{"formula": "ZnSiN2", "space_group": "Pna2_1", "property": "relaxed structure and ground state", "method": {"name": "r²SCAN0", "program": "dft", "in_general": "The crystal is relaxed with density functional theory in a plane-wave PAW code, using r²SCAN0, a hybrid of r²SCAN with a quarter of exact exchange, with spin. DFT starts from a learned potential's guess (PET-MAD or PET-OMat) where that lies near the starting structure, and from the starting structure too where the guess goes far. A few collinear magnetic orders are tried wherever a moment survives, and the relaxation keeps the starting symmetry unless such an order lowers it. All this is at 0 K, for perfectly ordered crystals, without zero-point energy, spin–orbit coupling, a Hubbard U or long-range dispersion forces. Here r²SCAN relaxes each crystal first and searches its magnetic orders. r²SCAN0 then relaxes it again on a coarser k-mesh, and its energy is corrected to the usual mesh by the change that r²SCAN shows between the two. In HSE06, where we tested it, that leaves an error of about 2 meV per atom in an insulator, and up to 20 in a metal. Where both functionals give a crystal no moments and a gap of over 0.15 eV, and r²SCAN shows that the coarser mesh displaces its structure, that is corrected in the same way."}, "structure": {"cell": {"a": 5.214, "b": 6.237, "c": 4.994}, "sites": [["Zn", "4a", 0.0837, 0.1242, 0], ["Si", "4a", 0.0724, 0.6252, 0.0017], ["N", "4a", 0.055, 0.5984, 0.3477], ["N", "4a", 0.1081, 0.1523, 0.407]], "relaxed_in": "r²SCAN0", "starting_structure": "a calculated one from the Materials Project", "before_relaxation": {"space_group": "Pna2_1", "cell": {"a": 5.239, "b": 6.252, "c": 5.025}, "sites": [["Zn", "4a", 0.0835, 0.1244, 0], ["Si", "4a", 0.0727, 0.6251, 0.0006], ["N", "4a", 0.0557, 0.5985, 0.3462], ["N", "4a", 0.108, 0.1522, 0.4054]]}}, "values": {"volume_Å3_per_atom": 10.15, "density_g_per_cm3": 4.97, "formation_energy_eV_per_atom": -1.033, "band_gap_eV": 6.0, "least_direct_gap_eV": 6.35, "magnetic_order": "none"}, "notes_on_the_results": {"notes": ["Relaxed ZnSiN₂: space group Pna2_1, 16 atoms in the primitive cell, 10.15 Å³ per atom, 4.97 g/cm³", "Neighbours: Zn has 4 N (1 at 2.02, 2 at 2.04 and 1 at 2.05 Å) [ZnN₄ tetrahedron, angles 105 to 117°]. Si has 4 N (1 at 1.73 and 3 at 1.74 Å) [SiN₄ tetrahedron]. N1 has 2 Si at 1.73 and 1.74 Å (123° apart) and 2 Zn at 2.02 and 2.04 Å. N2 has 2 Si at 1.74 Å (121° apart) and 2 Zn at 2.04 and 2.05 Å. The shortest Zn–Si distance is 2.99 Å, Si–Si 3.04 Å and Zn–Zn 3.04 Å.", "Formation energy: −1.033 eV per atom, from hcp Zn (space group P6_3/mmc), Si (space group Fd-3m) and N₂ molecules.", "Magnetism: no moments.", "r²SCAN had relaxed the crystal to 10.28 Å³ per atom.", "Band gap (r²SCAN0): 6.00 eV, indirect, from the zone-boundary point k = (0, 0.5, 0.5) to Γ. The least direct gap is 6.35 eV, at Γ. On this structure r²SCAN's gap is 3.95 eV, and its least direct gap is 4.26 eV. Here k is in the reciprocal axes of the conventional cell."]}, "run_times": {"this_calculation": ["r²SCAN single point, 4 runs (16 atoms): from 6 s (3×3×3 k-mesh) to 28 s (240 k-points) on 4 vCPUs, summing to 67 s.", "r²SCAN relaxation (16 atoms, 72 k-points, 4 steps): 12 s on 4 vCPUs (Intel Xeon 6975P-C).", "r²SCAN0 relaxation (16 atoms, 3×3×3 k-mesh, 5 steps): 21 s on 16 vCPUs (AMD EPYC).", "r²SCAN single point with band energies (16 atoms, 72 k-points, bands at 90 k-points): 11 s on 16 vCPUs (Intel Xeon).", "r²SCAN single point with band energies (16 atoms, 72 k-points, bands at 18 k-points): 12 s on 4 vCPUs (AMD EPYC).", "r²SCAN0 single point with band energies (16 atoms, 36 k-points, bands at 4 k-points): 18 s on 16 vCPUs (AMD EPYC).", "Together these used 19 vCPU-minutes."]}}